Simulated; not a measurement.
{"formula": "BaAgCu2F8", "space_group": "I-4", "property": "magnetic ground state among collinear orders", "method": {"name": "r²SCAN+U (U = 3 eV on Cu)", "program": "dft", "known_error": "It can choose the wrong order, or give one to a crystal that really has none, and on three antiferromagnets of divalent Cu in our tests, r²SCAN with a U made the strongest coupling 1.3 to 1.9 times the measured one. Its competing phases and elements may have used any of our builds. Put on one zero, their energies agreed within 0.13 meV per atom in nine of ten, but about one magnetic run in fifty ended in another state."}, "notes": ["The moments are spins alone, and a site's is that within a sphere whose radius is about 0.4 of its atom's shortest bond.", "A label such as Cu1 counts that element's sites, in the structure's order.", "The polarisation is averaged over about 0.1 eV."], "caution": "Some of these results are doubtful; see the notes after them.", "values": {"magnetic_order": "ferrimagnetic", "kind_of_order_is_decided_in_this_method": false, "net_moment_μB_per_formula_unit": 1.0, "magnetisation_T": 0.073, "site_moments_μB": {"Ag": -0.31, "Cu1": 0.73, "Cu2": 0.54}, "spin_polarisation_at_fermi_level_percent": 100, "whole_band_gap_of_the_insulating_spin_eV": 2.74, "list_of_orders": [{"order": "the ground state's order (spins opposed in all of the Ag–Cu2 pairs at 3.77 Å, none of the Cu1–Cu2 pairs at 3.77 Å and all of the Ag–Cu1 pairs at 4.05 Å)", "energy_meV_per_magnetic_atom": 0}, {"order": "spins opposed in half of the Ag–Cu2 pairs at 3.77 Å, half of the Cu1–Cu2 pairs at 3.77 Å and all of the Ag–Cu1 pairs at 4.05 Å", "energy_meV_per_magnetic_atom": 1.2}, {"order": "spins opposed in none of the Ag–Cu2 pairs at 3.77 Å, all of the Cu1–Cu2 pairs at 3.77 Å and all of the Ag–Cu1 pairs at 4.05 Å", "energy_meV_per_magnetic_atom": 2.5}]}, "structure": {"cell": {"a": 5.724, "c": 9.81}, "sites": [["Ag", "2a", 0, 0, 0], ["Ba", "2c", 0, 0.5, 0.25], ["Cu", "2b", 0, 0, 0.5], ["Cu", "2d", 0, 0.5, 0.75], ["F", "8g", 0.0731, 0.1925, 0.7602], ["F", "8g", 0.1598, 0.7095, 0.4867]], "relaxed_in": "r²SCAN+U (U = 3 eV on Cu)", "starting_structure": "a calculated one from the Alexandria database"}, "ground_state": {"method": "r²SCAN+U", "program": "dft", "energy_above_hull_meV_per_atom": 125}, "notes_on_the_results": {"notes": ["By their coarse meshes of k-points, the list's energies can be several meV off.", "The magnetic order is undecided, since the lowest states are too close to rank with confidence. One of them has opposed spins and no net moment, and the values are for another. The pairs that F bridges at over 140° are Ag–F–Cu at 4.05 Å (150°), all opposed.", "This is the lowest state found from 13 collinear starts. The list's distances and energies, per Cu, are from rougher runs with fewer k-points, on the structure relaxed from parallel spins. Some spins of a parallel start turned over by themselves, so there is no relaxed parallel state to compare with. The list leaves out further states, from +42 up.", "The electrons with a U may settle in several states, and this is the lowest that a search found in this cell.", "It is a half-metal, with its gap in the minority spin.", "The crystal comes out as a metal with its U, which suits insulators: a U favours moments, and an order of charges or orbitals that would open a gap can be missed."]}}